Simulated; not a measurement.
{"formula": "Sc4PdCu2Ga", "space_group": "R-3m", "property": "relaxed structure and formation energy", "method": {"name": "r²SCAN", "program": "dft", "known_error": "On alloys and other crystals with few anions or none in our tests, it missed measured formation enthalpies by 0.05 eV per atom and volumes by 1.5% on average. Its competing phases and elements may have used any of our builds. Put on one zero, their energies agreed within 0.13 meV per atom in nine of ten, but about one magnetic run in fifty ended in another state."}, "notes": ["A learned potential took the relaxation's first steps, and DFT finished it. No distortion of lower symmetry was looked for, except any that an order of spins or orbitals brings, so the crystal may be unstable against one.", "The hull is built from a list of measured and predicted phases of these elements, in the same method. Most of those were relaxed by a learned potential and then loosely by DFT, which in a few left the potential's cell as it was.", "In our tests the cohesive energies of 22 transition metals missed by 0.4 eV per atom on average, and a compound carries its elements' errors in proportion.", "The states at the Fermi level are averaged over about 0.1 eV.", "A label such as Sc1 counts that element's sites, in the structure's order.", "The formation energy is relative to hcp Sc (ferromagnetic in r²SCAN, unlike the real metal; the moments lower that metal by about 40 meV per Sc atom), fcc Pd (ferromagnetic in r²SCAN, unlike the real metal; the moments lower that metal by about 10 meV per Pd atom), fcc Cu and α-Ga.", "Our list of phases has no other structure of this formula, so none was compared."], "structure": {"cell": {"a": 4.637, "c": 22.757}, "sites": [["Sc", "6c", 0, 0, 0.1234], ["Sc", "6c", 0, 0, 0.3737], ["Pd", "3a", 0, 0, 0], ["Cu", "6c", 0, 0, 0.247], ["Ga", "3b", 0, 0, 0.5]], "relaxed_in": "r²SCAN", "before_relaxation": {"source": "a calculated one from the Alexandria database", "space_group": "R-3m", "cell": {"a": 4.666, "c": 22.926}, "sites": [["Sc", "6c", 0, 0, 0.1233], ["Sc", "6c", 0, 0, 0.3737], ["Pd", "3a", 0, 0, 0], ["Cu", "6c", 0, 0, 0.2464], ["Ga", "3b", 0, 0, 0.5]]}}, "values": {"formation_energy_eV_per_atom": -0.543, "energy_above_hull_meV_per_atom": 1, "cohesive_energy_eV_per_atom": 4.4, "band_gap_eV": 0.0, "states_at_fermi_level_per_eV_per_atom": 0.71, "unenhanced_sommerfeld_coefficient_mJ_per_K2_per_mol_of_atoms": 1.67, "density_g_per_cm3": 5.68, "volume_Å3_per_atom": 17.66, "magnetic_order": "none", "dimensions_of_bonding": 3, "is_polar": false, "nearest_neighbours_Å": {"Sc–Cu": 2.81, "Sc–Pd": 2.81, "Sc–Ga": 2.85}, "neighbours": {"Sc1": "4 Cu at 2.81 Å, 1 Pd at 2.81 Å, 3 Ga at 2.85 Å and 6 Sc (3 at 3.28 and 3 at 3.32 Å)", "Sc2": "3 Pd at 2.83 Å, 4 Cu (3 at 2.87 and 1 at 2.88 Å), 1 Ga at 2.87 Å and 6 Sc (3 at 3.25 and 3 at 3.28 Å)", "Pd": "8 Sc (2 at 2.81 and 6 at 2.83 Å) and 6 Cu at 3.32 Å", "Cu": "8 Sc (4 at 2.81, 3 at 2.87 and 1 at 2.88 Å), 3 Ga at 3.24 Å and 3 Pd at 3.32 Å", "Ga": "8 Sc (6 at 2.85 and 2 at 2.87 Å) and 6 Cu at 3.24 Å"}, "lowest_mixture_of_other_formulas": [{"formula": "Sc6PdCu5", "space_group": "Cmmm", "share_of_atoms": 0.429, "formation_energy_eV_per_atom": -0.378, "structure_is_from": "Alexandria"}, {"formula": "Sc4Pd3Cu", "space_group": "P4/mmm", "share_of_atoms": 0.238, "formation_energy_eV_per_atom": -0.749, "structure_is_from": "Alexandria"}, {"formula": "Sc3Ga2", "space_group": "I4/mcm", "share_of_atoms": 0.208, "formation_energy_eV_per_atom": -0.643, "structure_is_from": "the Materials Project"}, {"formula": "ScCuGa", "space_group": "Imm2", "share_of_atoms": 0.125, "formation_energy_eV_per_atom": -0.561, "structure_is_from": "Alexandria"}], "energy_above_that_mixture_meV_per_atom": 1}, "notes_on_the_results": {"notes": ["No lower state came from starting with parallel or opposed spins."]}, "run_times": {"relaxation_and_ground_state": ["The learned potential PET-MAD, first guess at the structure, which DFT may not use (8 atoms): 9 s on 4 vCPUs (AMD EPYC).", "r²SCAN single point, 16 runs: from 7 s (8 atoms, 64 k-points, spin-polarised) to 28 s (16 atoms, 128 k-points, spin-polarised, light settings) on 4 vCPUs (AMD EPYC), summing to 4.1 min.", "r²SCAN relaxation (8 atoms, 256 k-points, 5 steps): 18 s on 4 vCPUs (AMD EPYC).", "r²SCAN single point with band energies (8 atoms, 392 k-points, bands at 154 k-points): 8 s on 16 vCPUs (AMD EPYC).", "Together these used 20 vCPU-minutes."]}}